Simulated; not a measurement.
{"formula": "Sr7Ca2", "space_group": "P-31m", "property": "Bader charges", "method": {"name": "r²SCAN, with Bader's analysis of the density", "program": "our DFT code", "known_error": "In our tests on over 100 crystals, our DFT code's and VASP's mean charges of an element differed by 0.01 e in the median, and by about 0.3 e at most, in perchlorates, where our DFT code's match a calculation with all the electrons."}, "notes": ["Sites are numbered by element in the order of the structure's list, and are given only where an element's atoms differ by 0.05 e or more.", "A Bader charge is not an oxidation state: in a salt it's usually smaller, and in an alloy it also counts how the atoms share the space.", "Our own script averages the atoms' charges, and gives any maximum of the density on a bond between two like atoms of a non-metal or metalloid to those atoms."], "caution": "Some of these results are doubtful; see the notes after them.", "structure": {"cell": {"a": 7.32, "c": 10.404}, "sites": [["Sr", "1a", 0, 0, 0], ["Sr", "6k", 0.336, 0, 0.328], ["Ca", "2c", "1/3", "2/3", 0]], "relaxed_in": "r²SCAN", "starting_structure": "a calculated one from the Alexandria database"}, "values": {"mean_charges_e": null}, "ground_state": {"method": "r²SCAN", "program": "our DFT code", "energy_above_hull_meV_per_atom": 17, "magnetic_order": "ferromagnetic", "kind_of_order_is_decided_in_this_method": false}, "notes_on_the_results": {"notes": ["A run for this analysis departs from the ground state's: a moment differs by 0.62 μB. So one of the two isn't converged, or they are in different states. For that reason its figures, which follow, don't count as the crystal's values.", "Bader charges, in e, as each element's mean: Sr +0.26 and Ca −0.78.", "The density has maxima away from the nuclei, whose 0.28 electrons per formula unit belong to no atom.", "Where an element's atoms differ, their charges by site are: Sr1 +0.58 and Sr2 +0.21.", "The atoms' regions have mean volumes, in Å³, of: Sr 48.9 and Ca 67.0.", "The remaining notes are on the crystal's structure and ground state.", "The magnetic order is undecided, since a rougher run with opposed spins, which are slight within the atomic spheres, ended near or below parallel spins and wasn't followed up. DFT often gives a metal weak moments that the real one lacks, so this one's may not be real."]}, "run_times": {"this_property": ["Our DFT code, r²SCAN single point with Bader charges, 2 runs (9 atoms, 245 k-points, spin-polarised): 86 s to 1.7 min each on 16 vCPUs (AMD EPYC)."]}}